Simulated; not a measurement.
{"formula": "ZrBr4", "space_group": "P2/c", "property": "spin–orbit splittings at the band edges", "method": {"name": "r²SCAN with spin–orbit coupling", "program": "dft", "known_error": "In our tests on 11 semiconductors with no atom heavier than tellurium, r²SCAN's split-off energies were typically 5% under the measured ones (in Carrier and Wei, arXiv:cond-mat/0403409), while its gaps are usually too narrow, and its spin splittings have had only one test against measurement (Sakano et al., arXiv:1205.3005)."}, "notes": ["The bands, and so the gap, were made self-consistent with spin–orbit coupling, with no atom moved.", "The crystal has an inversion, which with time reversal keeps every level twofold, so no band's spins are split.", "Coordinates of k are in the reciprocal axes of the conventional cell.", "The remaining notes are on the crystal's structure and ground state.", "The gap of a halide in r²SCAN+rVV10 is typically 25 to 35% too narrow, by our tests."], "structure": {"cell": {"a": 6.675, "b": 7.765, "c": 6.548, "beta": 108.82}, "sites": [["Zr", "2e", 0, 0.1627, 0.25], ["Br", "4g", 0.2343, 0.1122, 0.9957], ["Br", "4g", 0.2573, 0.3677, 0.4855]], "relaxed_in": "r²SCAN+rVV10", "starting_structure": "a calculated one from the Open Quantum Materials Database"}, "values": {"r²SCAN_gap_without_the_coupling_eV": 3.09, "r²SCAN_gap_with_the_coupling_eV": 3.03, "valence_top_at": "Γ", "conduction_bottom_at": "near k = (0.33, 0, −0.5)", "valence_spin_splitting_meV": 0, "valence_spin_splitting_coefficient_α_eV_Å": 0, "conduction_spin_splitting_meV": 0, "conduction_spin_splitting_coefficient_α_eV_Å": 0}, "ground_state": {"method": "r²SCAN+rVV10", "program": "dft", "energy_above_hull_meV_per_atom": 0, "magnetic_order": "none"}, "notes_on_the_results": {"notes": ["Without the coupling, neither edge is a threefold level that lies clear of the other bands, so no split-off energy is given."]}, "run_times": {"this_property": ["r²SCAN single point, 2 runs (10 atoms): 7 s (36 k-points) and 7 s (120 k-points) on 4 vCPUs.", "r²SCAN single point with band energies (10 atoms, 36 k-points, bands at 99 k-points): 7 s on 16 vCPUs (AMD EPYC).", "r²SCAN single point with band energies, 2 runs (10 atoms, 36 k-points): 6 s (bands at 15 k-points) and 16 s (bands at 41 k-points) on 4 vCPUs.", "r²SCAN+SOC single point with band energies (10 atoms, 36 k-points, with a search for the band edges over many further k-points): 14 s on 16 vCPUs (Intel Xeon).", "Together these used 8.0 vCPU-minutes."]}}